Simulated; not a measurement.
{"formula": "Y2Pd3Cu2", "space_group": "C2/m", "property": "electric field gradients and quadrupole couplings", "method": {"name": "r²SCAN", "program": "our DFT code", "known_error": "In our tests on 74 crystals, 83 quadrupole couplings of various elements lay typically 10% from the measured ones, and within 25% four times in five, though small ones can be far off."}, "notes": ["The gradients are for atoms at rest. Vzz is the tensor's principal value of largest size. A coupling is the size of eQVzz/h, for the isotope's tabulated quadrupole moment Q (Stone, IAEA, INDC(NDS)-0833, 2021). A site's number counts its element's sites in the structure's order."], "caution": "Some of these results are doubtful; see the notes after them.", "structure": {"cell": {"a": 9.59, "b": 4.288, "c": 6.342, "beta": 106.13}, "sites": [["Y", "4i", 0.3639, 0, 0.2301], ["Pd", "2a", 0, 0, 0], ["Pd", "4i", 0.3382, 0, 0.7581], ["Cu", "4i", 0.1043, 0, 0.4273]], "relaxed_in": "r²SCAN", "starting_structure": "a calculated one from the Alexandria database"}, "values": {"sites": {"Y": {"Vzz_1e21_V_per_m2": -4.77, "asymmetry": 0.84}, "Pd1": {"Vzz_1e21_V_per_m2": 9.08, "asymmetry": 0.59, "isotope": "105Pd", "quadrupole_coupling_size_MHz": 145, "highest_NQR_line_MHz": 41.0}, "Pd2": {"Vzz_1e21_V_per_m2": 11.6, "asymmetry": 0.33, "isotope": "105Pd", "quadrupole_coupling_size_MHz": 186, "highest_NQR_line_MHz": 54.6}, "Cu": {"Vzz_1e21_V_per_m2": 2.07, "asymmetry": 0.58, "Vzz_axis": "along b", "isotope": "63Cu", "quadrupole_coupling_size_MHz": 11.0, "highest_NQR_line_MHz": 5.82}}}, "ground_state": {"method": "r²SCAN", "program": "our DFT code", "energy_above_hull_meV_per_atom": 63, "magnetic_order": "none"}, "notes_on_the_results": {"notes": ["By Löwdin's projections, Cu's d orbitals hold 9.74 electrons, and dxy + dx²−y² − (dxz + dyz)/2 − dz² is +0.01, with z along the axis of Vzz. These counts move charge from anions to cations, so they compare only between sites with like neighbours, and to about 0.03 electron. A positive imbalance makes Vzz more positive, but uneven p orbitals, which aren't counted, often outweigh it.", "The gradient at Pd1 and Pd2 is what is left of large parts that cancel. In our repeats of gradients over 0.3 × 10²¹ V/m² that passed our other checks, our DFT code's and VASP's sizes differed by over a quarter at 3 of 36 sites of Pd and 12 of 55 of Pt.", "At Y, Pd1 and Pd2, a coarser mesh of k-points may change the gradient by up to a quarter, or by 0.04 × 10²¹ V/m² where it is small.", "Where the asymmetry is near 1, Vzz's sign and axis say little."]}, "run_times": {"this_property": ["Our DFT code, r²SCAN single point with electric field gradients, 2 runs (7 atoms): 23 s (1,600 k-points) and 42 s (3,388 k-points) on 16 vCPUs (AMD EPYC).", "Our DFT code, r²SCAN single point (7 atoms, 784 k-points): 10 s on 16 vCPUs (AMD EPYC).", "Together these used 20 vCPU-minutes."]}}